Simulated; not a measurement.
{"formula": "Zn2P2S7", "space_group": "C2", "property": "band gap", "method": {"name": "HSE06, without phonons or spin–orbit coupling, but for the values that name the coupling", "program": "dft", "known_error": "In our tests on 150 semiconductors to which it gave 1 to 4 eV, HSE06 missed the measured gap by 0.3 eV on average, and was up to about 1 eV too narrow in ionic ones."}, "notes": ["Coordinates of k are in the reciprocal axes of the conventional cell."], "structure": {"cell": {"a": 10.647, "b": 5.617, "c": 8.294, "beta": 105.78}, "sites": [["Zn", "4c", 0.2048, 0, 0.6484], ["P", "4c", 0.0771, 0.9723, 0.2096], ["S", "2a", 0, 0.204, 0], ["S", "4c", 0.0525, 0.7617, 0.7252], ["S", "4c", 0.1356, 0.2301, 0.3968], ["S", "4c", 0.2201, 0.789, 0.1506]], "relaxed_in": "r²SCAN", "starting_structure": "a calculated one from the Open Quantum Materials Database"}, "values": {"band_gap_eV": 3.4, "gap_type": "indirect", "valence_top_at": "zone-boundary point k = (0.5, 0.5, −0.5)", "conduction_bottom_at": "zone-boundary point k = (1, 0, −0.5)", "least_direct_gap_eV": 3.53, "least_direct_gap_at": "zone-boundary point k = (1, 0, −0.5)", "band_gap_with_spin_orbit_eV": 3.4}, "ground_state": {"method": "r²SCAN", "program": "dft", "energy_above_hull_meV_per_atom": 9, "band_gap_eV": 2.66, "magnetic_order": "none"}, "notes_on_the_results": {"notes": ["Spin–orbit coupling doesn't change the gap in r²SCAN on this structure, and so is taken not to change HSE06's."]}, "run_times": {"this_property": ["HSE06 single point with band energies (11 atoms, 48 k-points, bands at 4 k-points): 24 s on 16 vCPUs (AMD EPYC).", "r²SCAN+SOC single point with band energies (11 atoms, 48 k-points, with a search for the band edges over many further k-points): 29 s on 16 vCPUs (AMD EPYC).", "Together these used 14 vCPU-minutes.", "Of these, the runs added for a study of the band edges with spin–orbit coupling (methods run: r²SCAN+SOC) used 7.7 vCPU-minutes.", "A calculation may also rest on runs that weren't added for it."]}}